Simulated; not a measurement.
{"formula": "AuAlCr4S8", "space_group": "F-43m", "property": "lattice thermal conductivity", "of": {"temperature_K": 300}, "method": {"name": "the phonons' Boltzmann equation with three-phonon, four-phonon and isotope scattering but none by spins, and wave-like tunnelling between branches, on forces from r²SCAN", "program": "The DFT code, phono3py 4.13 and FourPhonon 1.3, with our own scripts for the force constants", "known_error": "In our test of r²SCAN near 300 K on 44 crystals that are bonded in three dimensions, it lay typically 13% above single crystals' measured values and 50% above polycrystals', and one in ten was off by a factor of 2. None of those was a metal or a magnet, or held hydrogen."}, "notes": ["The crystal is taken as perfectly ordered, and any mixing of its elements on one kind of site, as in a solid solution, would usually lower the conductivity, and greatly if their masses differ widely.", "The conductivity is a mean over directions, for the perfect lattice as it is at 0 K, whether or not that survives to this temperature.", "The force constants were fitted to the forces in 28 randomly displaced supercells, with Born charges found by perturbation theory with PBEsol+U, on the crystal as relaxed in that, with a U of 2.8 eV on Cr.", "The strongest bonds set the cubic forces' share, which says little of a loosely held atom.", "The carriers' medians are weighted by the heat that each mode carries, and that of the free path needn't be the product of the other two. These medians follow whichever modes still carry the heat, so more scattering can raise them.", "Branches are counted from the lowest at each wavevector.", "The phonons' mesh has 729 wavevectors, and a listed mode's share of the heat is that of all its equivalent wavevectors together. The modes nearest Γ also stand for the longer waves that the mesh misses, so their shares, and those of the lowest frequencies, depend on the mesh. The four-phonon rates are sampled at random, so the lifetime and share of a mode that is scattered mostly that way can be far off.", "Tunnelling between branches is in the conductivity, and is left out of the shares of the heat and of the medians.", "The heat capacity and the diffusivity too are the vibrations' alone.", "Wavevectors q are in the reciprocal axes of the conventional cell.", "The values leave out spin–orbit coupling.", "The remaining notes are on the crystal's structure and ground state.", "r²SCAN can choose the wrong magnetic order, or give one to a crystal that really has none."], "caution": "The crystal's structure or ground state is in some doubt; see the notes after the results.", "values": {"conductivity_W_per_m_K": 3.6, "isotopically_pure_conductivity_W_per_m_K": 3.7, "conductivity_in_100_nm_grains_W_per_m_K": 2.3, "frequency_below_which_heat_is_carried_in_100_nm_grains_cm-1": {"50%": 118, "90%": 232}, "percent_of_heat_by_the_lowest_three_branches_in_100_nm_grains": 26, "lattice_thermal_diffusivity_mm2_per_s": 1.8, "isochoric_heat_capacity_MJ_per_m3_K": 1.99, "heat_carriers": {"median_free_path_nm": 15, "median_speed_km_per_s": 2.4, "median_lifetime_ps": 8.8, "percent_of_heat_capacity_that_carries_half_the_heat": 1.2}, "frequency_below_which_heat_is_carried_cm-1": {"50%": 72, "90%": 213}, "percent_of_heat_by_frequency_cm-1": {"0 to 25": 32, "25 to 50": 18, "50 to 75": 1, "75 to 100": 8, "100 to 125": 8, "125 to 150": 8, "150 to 175": 6, "175 to 200": 5, "200 to 225": 6, "225 to 250": 4, "over 250": 4}, "percent_of_heat_by_branch": {"1": 23, "2": 23, "3": 5, "4": 5, "5": 7, "6": 6, "7 to 42": 32}, "modes_that_carry_the_most_heat": [{"branch": 1, "at": "q = (1/9, 1/9, 1/9)", "equivalent_wavevectors": 8, "frequency_cm-1": 18, "speed_km_per_s": 2.7, "lifetime_ps": 150, "percent_of_heat": 10.4}, {"branch": 2, "at": "q = (1/9, 1/9, 1/9)", "equivalent_wavevectors": 8, "frequency_cm-1": 18, "speed_km_per_s": 2.7, "lifetime_ps": 150, "percent_of_heat": 10.4}, {"branch": 1, "at": "q = (2/9, 0, 0)", "equivalent_wavevectors": 6, "frequency_cm-1": 22, "speed_km_per_s": 2.7, "lifetime_ps": 110, "percent_of_heat": 5.4}, {"branch": 2, "at": "q = (2/9, 0, 0)", "equivalent_wavevectors": 6, "frequency_cm-1": 22, "speed_km_per_s": 2.7, "lifetime_ps": 110, "percent_of_heat": 5.4}, {"branch": 3, "at": "q = (1/9, 1/9, 1/9)", "equivalent_wavevectors": 8, "frequency_cm-1": 36, "speed_km_per_s": 4.6, "lifetime_ps": 15, "percent_of_heat": 3.0}, {"branch": 1, "at": "q = (2/9, 2/9, 0)", "equivalent_wavevectors": 12, "frequency_cm-1": 28, "speed_km_per_s": 2.4, "lifetime_ps": 38, "percent_of_heat": 2.5}, {"branch": 2, "at": "q = (1/3, 1/9, 1/9)", "equivalent_wavevectors": 24, "frequency_cm-1": 33, "speed_km_per_s": 2.2, "lifetime_ps": 23, "percent_of_heat": 2.3}, {"branch": 2, "at": "q = (2/9, 2/9, 0)", "equivalent_wavevectors": 12, "frequency_cm-1": 30, "speed_km_per_s": 2.4, "lifetime_ps": 33, "percent_of_heat": 2.1}], "heat_capacity_weighted_anharmonic_linewidth_percent_of_frequency": 1.1, "cubic_forces_at_classical_thermal_displacements_percent_of_harmonic": 17, "four_phonon_percent_of_heat_carrying_phonons_scattering": 17, "tunnelling_percent_of_conductivity": 4}, "structure": {"cell": {"a": 10.063}, "sites": [["Au", "4a", 0, 0, 0], ["Al", "4c", 0.25, 0.25, 0.25], ["Cr", "16e", 0.6276, 0.6276, 0.6276], ["S", "16e", 0.3817, 0.3817, 0.3817], ["S", "16e", 0.8614, 0.8614, 0.8614]], "relaxed_in": "r²SCAN", "starting_structure": "a guess, made by putting other elements into another crystal's structure, and relaxing or resizing it with learned potentials"}, "ground_state": {"method": "r²SCAN", "program": "dft", "energy_above_hull_meV_per_atom": 12, "magnetic_order": "antiferromagnetic"}, "notes_on_the_results": {"notes": ["The forces are those of the antiferromagnetic state that was calculated, at 0 K. Its spins then have less symmetry than the crystal, so the fit averages the force constants over their domains, and misses the harmonic forces by 2.5%. Heat that the spins carry is left out, and so is their scattering of phonons. That scattering would lower the lattice's part, above all where the spins are disordered. In our test at 300 K, MnF₂, MnO and MnTe, and NiO and Fe₂O₃ with a U, came out at 0.7 to 1.4 times their measured conductivities, but Cr₂O₃ at 3.4 times.", "The conductivity would be 24% higher without four-phonon scattering, and 1% higher in the relaxation-time approximation.", "Our own correction for the longest sound waves, which phono3py's mesh samples poorly, gives 14% of the conductivity.", "The grains' walls are taken to scatter every phonon. The conductivity in grains includes 0.15 W/(m K) of tunnelling, which was calculated again with the walls' scattering added to the modes' widths.", "Tunnelling isn't calculated again for the mean values without four-phonon scattering and with one isotope of each element, but is held at 0.16 W/(m K).", "By the fitted force constants, the lowest optical mode at Γ is 66 cm⁻¹, with 68% of its kinetic energy on Au, 17% on S and 14% on Cr; and the lowest mode of the waves that double the cell, at L, is 48 cm⁻¹, moving the atoms mostly across the wavevector, with 84% of its kinetic energy on Au. A mode can be low because its atoms are heavy, so these shares needn't show which atom is held most loosely.", "A separate calculation of its harmonic spectrum, by frozen waves, found no imaginary mode at its own wavevectors.", "The remaining notes are on the crystal's structure and ground state.", "In its magnetic order, a distortion strains the crystal by up to 0.3%, which is averaged out in the structure that is given.", "Without a U, the gap in r²SCAN of a compound with moments on an open d shell can be several times too narrow."]}, "run_times": {"this_property": ["Drawing of randomly displaced supercells: 1 s on 4 vCPUs (AMD EPYC).", "r²SCAN single point, 32 runs (spin-polarised): from 23 s (84 atoms, 4 k-points) to 3.0 min (140 atoms, 12 k-points) on 16 vCPUs (AMD EPYC), summing to 34 min.", "PBEsol+U single point, 2 runs (28 atoms, spin-polarised): 39 s (36 k-points) and 52 s (72 k-points) on 4 vCPUs (AMD EPYC).", "PBEsol+U relaxation (28 atoms, 36 k-points, spin-polarised, 5 steps): 22 s on 16 vCPUs (AMD EPYC).", "PBEsol+U single point with band energies, 2 runs (28 atoms, 72 k-points, spin-polarised): 16 s (bands at 15 k-points) and 37 s (bands at 29 k-points) on 16 vCPUs (AMD EPYC).", "PBEsol+U DFPT permittivity and Born charges with their ground state (28 atoms, 54 k-points, further k-points of its own for the field's response, spin-polarised): 69 s on 16 vCPUs (AMD EPYC).", "phono3py and FourPhonon, phonon Boltzmann transport with three-phonon scattering and randomly sampled four-phonon processes, after a fit of force constants to given forces (14 atoms, 729 three-phonon q-points): 1.9 min on 16 vCPUs (AMD EPYC).", "Together these used 10 vCPU-hours."]}}